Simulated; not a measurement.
{"step": "Ge• + H₂ → Ge–H + H", "site": "a dangling bond on Ge, backed by three O", "place": "2.0 Å into the amorphous GeO₂ from interface 2, Ge(110) under GeO₂", "stack": "GeO₂ on Ge(110)", "series": ["the step X• + H₂ → X–H + H (X is the site's own atom), at the dangling bonds in a stack of GeO₂ on Ge(110)"], "model": "The clean cell has 202 atoms and is 11.4 × 12.0 Å in the plane. It repeats 16 Å of Ge and 12 Å of amorphous GeO₂, with no vacuum. In the plane the Ge has r²SCAN's lattice constant (a = 5.677 Å). The film is one small, fully bonded network of about 3.7 g/cm³, which stands in for the glass. The channel's atoms with one, two and three bonds to O number 10, 0 and 1 at interface 1, and 10, 0 and 1 at interface 2. The cell is one of 48 networks that were annealed by switching bonds under a model of springs, with four H atoms on chosen sorts of site. The learned potential PET-MAD relaxed the lowest, and r²SCAN chose among eight for a low energy, a clean gap, a small field in the channel and a usual density. The cell was aged until 47 anneals and pushes with PET-MAD proposed nothing that r²SCAN put 0.01 eV lower. r²SCAN then relaxed its atoms and its period. A real interface has many local structures, and this is only one.", "method": "Plane-wave PAW DFT in our DFT code, with waves that fade out about a cutoff of 510 eV and end at 561, the one k-point (¼, ¼, ¼) and 0.01 eV of Gaussian smearing. A model of springs sketched routes for this step, with its possible partners and the sides from which they meet. PET-MAD and another learned potential followed those, and proposed 3 routes. The meta-GGA r²SCAN took a single point at each one's top, and relaxed the ends of each, with all atoms free in a fixed lattice. It ran a climbing-image nudged elastic band of five inner images on 2 of them, and the one with about the lowest top is given, with a preference for the named bonds and for low ends. The screened hybrid HSE06 then relaxed that route's ends and band again. The values in the double range-separated hybrid HISS and the long-range corrected hybrid LC-ωPBE are single points on HSE06's structures. The values in r²SCAN+rVV10 and the GGA RPBE are single points on r²SCAN's structures. The periodic images of each stage's fitted dipole are removed by this study's own model of layered dielectrics. Every functional's start, top and end were solved with a search for lower electronic states. This is one step at one site of one model, and another mechanism can be lower. The energies have no vibrations, tunnelling or temperature.", "known_errors": "Against 10 measured activation energies of H₂'s reaction with dangling bonds and of the H's loss, with zero-point terms, HSE06 was 0.35 eV off on average (16% of their size). That missed our marks, but beat predicting no change between like cases. The others' mean misses were: HISS 0.36 eV (17%), r²SCAN 0.39 eV (18%). At the Si and Ge of a channel, its barriers counted from H₂ in the gas were on average 0.33 eV too low (21%), and its energies to free an H atom 0.48 eV too high (18%). Some of the measured barriers count from H₂ dissolved in the oxide, which could move that first error by 0.1 eV (6%) either way. Those are all in Si, SiGe, SiC or SiO₂, and no other material's, passivant's or step's energy was checked. In 162 cases drawn at random, a wider search from another seed found a top over 0.1 eV lower in r²SCAN for 11, by up to 1.05 eV (65% of its barrier). In 124 cases, VASP's r²SCAN barrier on the same structures differed by 0.01 eV on average (0.9%). A site alone was relaxed once from the clean stack's structure, with no search for lower forms. ", "notes": ["In r²SCAN the program warned that an end may lie above its minimum, which would make the barrier from it too low.", "In r²SCAN the end lies under 0.03 eV below the top, and so is hardly a minimum."], "conventions": "The reaction energy is the end's less the start's. Each is this route's own local minimum, with the reactants or the products side by side, and their lowest form can lie well under it. Atoms keep their numbers in the clean stack, but for added ones and the site's own H, which follow those, and z runs across the layers. Each near atom is given in one periodic image, so a bond may cross the cell's edge. An IAO charge is an atom's charge in our DFT code's intrinsic atomic orbitals.", "bonds_in_HSE06": {"broken": ["H203–H204"], "formed": ["Ge99–H203"]}, "barrier_eV": {"HSE06": 1.17, "HISS": 1.03, "LC-ωPBE": 1.05, "r²SCAN": 1.23, "r²SCAN+rVV10": 1.21, "RPBE": 1.53}, "reverse_barrier_eV": {"HSE06": 0.06, "HISS": 0.09, "LC-ωPBE": 0.13, "r²SCAN": 0.03, "r²SCAN+rVV10": 0.03, "RPBE": 0.04}, "reaction_energy_eV": {"HSE06": 1.11, "HISS": 0.94, "LC-ωPBE": 0.93, "r²SCAN": 1.2, "r²SCAN+rVV10": 1.19, "RPBE": 1.49}, "eV over the neutral dangling bond alone and H₂ in the gas": {"start": {"HSE06": 0.03, "HISS": 0.01, "LC-ωPBE": 0.02, "r²SCAN": -0.04, "r²SCAN+rVV10": -0.14, "RPBE": 0.2}, "top": {"HSE06": 1.2, "HISS": 1.04, "LC-ωPBE": 1.07, "r²SCAN": 1.19, "r²SCAN+rVV10": 1.07, "RPBE": 1.72}, "end": {"HSE06": 1.14, "HISS": 0.95, "LC-ωPBE": 0.94, "r²SCAN": 1.16, "r²SCAN+rVV10": 1.04, "RPBE": 1.69}}, "eV over the neutral passivated site alone and a free H atom": {"start": {"HSE06": -1.07, "HISS": -0.92, "LC-ωPBE": -0.9, "r²SCAN": -1.3, "r²SCAN+rVV10": -1.38, "RPBE": -1.35}, "top": {"HSE06": 0.1, "HISS": 0.12, "LC-ωPBE": 0.15, "r²SCAN": -0.08, "r²SCAN+rVV10": -0.16, "RPBE": 0.17}, "end": {"HSE06": 0.03, "HISS": 0.02, "LC-ωPBE": 0.02, "r²SCAN": -0.1, "r²SCAN+rVV10": -0.19, "RPBE": 0.13}}, "reaction_energy_between_the_separated_parts_eV": {"HSE06": 1.1, "HISS": 0.93, "LC-ωPBE": 0.92, "r²SCAN": 1.26, "r²SCAN+rVV10": 1.23, "RPBE": 1.55}, "agreement_of_the_functionals": {"spread_of_the_barrier": "0.50 eV, or 43% of HSE06's barrier", "all_give_the_reaction_energy_one_sign": true}, "paths": {"HSE06": {"distance_along_it_angstrom": [0.0, 1.06, 2.5, 3.81, 5.27, 6.31, 7.69], "uncorrected_energy_eV": [0.0, 0.01, 0.06, 0.14, 1.17, 1.14, 1.11], "lengths_angstrom": {"Ge99–H203": [3.24, 3.38, 3.39, 2.85, 1.55, 1.51, 1.51], "H203–H204": [0.75, 0.74, 0.74, 0.74, 1.44, 2.0, 2.55]}}, "r²SCAN": {"distance_along_it_angstrom": [0.0, 1.07, 3.58, 4.73, 5.97, 7.1, 8.54], "uncorrected_energy_eV": [0.0, 0.01, 0.07, 0.22, 1.21, 1.23, 1.2], "lengths_angstrom": {"Ge99–H203": [3.23, 3.38, 3.58, 2.63, 1.56, 1.51, 1.5], "H203–H204": [0.75, 0.74, 0.74, 0.74, 1.48, 2.0, 2.52]}}}, "hydrogen's_vibrations_in_r²SCAN": {"moving_atoms_with_all_others_held": ["H203", "H204"], "harmonic_modes_per_cm": {"start": [187, 194, 266, 304, 350, 4369], "top": ["131i", 214, 287, 679, 762, 2164], "end": [129, 184, 247, 686, 753, 2241], "H₂ in the gas": [4437]}, "zero_point_energy_to_add_eV": {"barrier": {"H": -0.097, "D": -0.069}, "top_over_H₂_in_the_gas": {"H": -0.02, "D": -0.01}, "reverse_barrier": {"H": -0.008, "D": -0.006}, "reaction_energy": {"H": -0.089, "D": -0.063}}}, "rates": {"about": "Estimates as (kT/h) exp(−barrier/kT), with any zero-point term above, and with no entropy or tunnelling. They are for atoms that already lie as at that end, so the supply of a reactant isn't in them. A barrier under 0.15 eV has none, nor has a path with no top between its ends, or an end that is held or that lies over a dip. The isotope ratio is from the harmonic partition functions of the modes above. An error of 0.1 eV is a factor of 18 at 125 °C, and of 6 at 400 °C.", "forward at 125 °C": {"log10_per_second": {"HSE06": -0.7, "HISS": 1.1, "LC-ωPBE": 0.9, "r²SCAN": -1.4, "r²SCAN+rVV10": -1.2, "RPBE": -5.2}, "spread_in_decades": 6.3, "rate_over_that_with_D_for_every_moving_H": 3.7}, "forward at 400 °C": {"log10_per_second": {"HSE06": 5.1, "HISS": 6.2, "LC-ωPBE": 6.0, "r²SCAN": 4.7, "r²SCAN+rVV10": 4.8, "RPBE": 2.4}, "spread_in_decades": 3.8, "rate_over_that_with_D_for_every_moving_H": 2.5}}, "electrons_in_HSE06": {"gap of Ge, eV": 0.67, "start": {"iao_charges": {"H203": 0.0, "H204": 0.0, "Ge99": 1.22}, "hirshfeld_spins": {"Ge99": 0.53, "O146": 0.12, "O167": 0.1, "O156": 0.09}, "localised orbitals over the valence edge of Ge": [{"eV": 1.15, "spin": "down", "filling": 0.0, "largest_shares": {"Ge99": 0.24, "O146": 0.07, "O156": 0.05, "O167": 0.05}}]}, "top": {"iao_charges": {"H203": -0.09, "H204": 0.02, "Ge99": 1.35}, "hirshfeld_spins": {"H204": 0.66}}, "end": {"iao_charges": {"H203": -0.08, "H204": 0.01, "Ge99": 1.35}, "hirshfeld_spins": {"H204": 0.82}, "localised orbitals over the valence edge of Ge": [{"eV": -2.82, "spin": "up", "filling": 1.0, "largest_shares": {"H204": 0.33}}]}}, "ends_in_HSE06": {"start": [{"atom": "H203", "bonds_angstrom": {"H204": 0.745}}, {"atom": "H204", "bonds_angstrom": {"H203": 0.745}}, {"atom": "Ge99", "bonds_angstrom": {"O156": 1.752, "O146": 1.78, "O167": 1.786}, "bond_angles_degrees": [102.8, 104.9, 109.3]}], "end": [{"atom": "H203", "bonds_angstrom": {"Ge99": 1.505}}, {"atom": "H204", "bonds_angstrom": {}}, {"atom": "Ge99", "bonds_angstrom": {"H203": 1.505, "O156": 1.738, "O146": 1.76, "O167": 1.766}, "bond_angles_degrees": [103.5, 107.0, 109.8, 110.0, 112.3, 113.9]}]}, "near_atoms_in_HSE06_angstrom": {"start": {"H204": [0.88, -1.28, -1.84], "H203": [0.47, -0.88, -1.35], "O202": [0.91, -1.6, 1.54], "O197": [0.51, 1.95, -1.5], "O163": [0.79, 2.38, 1.31], "Ge99": [2.96, 0.37, 0.3], "Ge116": [0.63, 3.17, -0.25], "O187": [-0.91, -3.21, -0.27], "O194": [-2.46, -1.41, -1.96], "Ge109": [2.28, -2.5, 0.98], "Ge104": [0.9, 1.7, -3.18], "O167": [3.48, -1.33, 0.53], "O156": [3.6, 1.16, 1.73], "Ge107": [-2.23, -3.03, -1.43], "O189": [-0.5, 0.95, -3.89], "O191": [2.26, 0.66, -3.47], "O146": [3.86, 0.93, -1.13], "O170": [1.98, -3.5, -0.43], "Ge122": [3.76, 0.22, -2.73], "O179": [0.01, -1.71, -4.63], "O155": [3.8, -1.53, -2.8], "Ge6": [4.41, 0.57, 3.21]}, "top, those over 0.1 Å from the start": {"H204": [0.0, 0.0, 0.0], "H203": [1.42, 0.25, 0.05], "O202": [0.94, -1.74, 1.61], "O197": [0.44, 2.03, -1.53], "Ge99": [2.95, 0.23, 0.32], "Ge109": [2.32, -2.62, 1.03], "O167": [3.52, -1.42, 0.61], "O156": [3.44, 1.07, 1.76], "O191": [2.21, 0.6, -3.37], "O146": [3.85, 0.84, -1.06]}, "end, those over 0.1 Å from the start": {"H204": [0.67, -1.25, -1.75], "H203": [1.54, 0.37, 0.02], "Ge99": [3.01, 0.27, 0.31], "O167": [3.53, -1.4, 0.6], "O156": [3.5, 1.11, 1.75], "O191": [2.25, 0.64, -3.37], "O146": [3.93, 0.86, -1.07]}}, "other_routes_in_r²SCAN": ["Its top lies 0.09 eV under the given one's, and in it Ge111–O166 also forms.", "Its end relaxed to quite another structure."], "run_times": ["r²SCAN relaxation in our DFT code (202 atoms): 109 s on 16 vCPUs (AMD EPYC).", "r²SCAN single point with a search for lower states in our DFT code, 5 runs (201 to 203 atoms): 102 to 393 s each on 32 vCPUs (AMD EPYC).", "sketches of the reaction's routes from a model of springs: 5 s on 2 vCPUs (AMD EPYC).", "searches for saddles and their ends with a learned potential, and not DFT (203 atoms): 19 s on one shared H100.", "r²SCAN single point in our DFT code, 3 runs (203 atoms): 166 to 419 s each on 16 vCPUs (Intel Xeon).", "r²SCAN relaxation of a reaction's end in our DFT code, 7 runs (201 to 203 atoms): 377 to 1,881 s each on 16 vCPUs (AMD EPYC, Intel Xeon).", "search of the reaction's routes with the learned potential PET-MAD (203 atoms): 740 s on 16 vCPUs (Intel Xeon).", "r²SCAN elastic band in our DFT code, 2 runs (203 atoms): 4,286 to 4,322 s each on 32 vCPUs (AMD EPYC).", "HSE06 relaxation in our DFT code (202 atoms): 318 s on 32 vCPUs (AMD EPYC).", "HSE06 single point with a search for lower states in our DFT code (202 atoms): 50 s on one H200.", "HSE06 relaxation of a reaction's end in our DFT code, 2 runs (203 atoms): 803 to 972 s each on 32 vCPUs (AMD EPYC, Intel Xeon).", "HSE06 elastic band in our DFT code (203 atoms): 293 s on one H100.", "HSE06 single point with a search for lower states in our DFT code, 4 runs (201 to 203 atoms): 51 to 72 s each on one H100.", "HSE06 relaxation of a reaction's end in our DFT code (201 atoms): 29 s on one H100.", "HISS single point with a search for lower states in our DFT code, 4 runs (201 to 203 atoms): 59 to 105 s each on one H100.", "HISS single point with a search for lower states in our DFT code (202 atoms): 68 s on one H200.", "RPBE single point with a search for lower states in our DFT code, 5 runs (201 to 203 atoms): 224 to 443 s each on 32 vCPUs (AMD EPYC 9755, Intel Xeon).", "r²SCAN+rVV10 single point with a search for lower states in our DFT code, 5 runs (201 to 203 atoms): 150 to 562 s each on 32 vCPUs (AMD EPYC, Intel Xeon).", "LC-ωPBE single point with a search for lower states in our DFT code, 5 runs (201 to 203 atoms): 92 to 178 s each on one H100.", "r²SCAN displacements of hydrogen in our DFT code, 3 runs (203 atoms): 1,122 to 6,226 s each on 16 vCPUs (AMD EPYC, AMD EPYC 9755, Intel Xeon)."]}